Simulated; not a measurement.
{"what": "The passage of one Bi atom through graphene with a 21.8° tilt boundary of pentagons and heptagons.", "series": ["Metals through graphene with a 21.8° tilt boundary of pentagons and heptagons (the metal changes)", "Bi through openings in graphene (the opening changes)"], "method": "Plane-wave PAW DFT in our DFT code, with a smooth cutoff about 390 eV, Gaussian smearing of 0.05 eV, a dipole correction and a search for lower electronic states at each minimum and top. Structures, and every value that names no other method, are from r²SCAN+rVV10 on a shifted 2×2 k-mesh, at its own lattice constant. The values of HSE06+rVV10, rev-vdW-DF2, RPBE are single points at those structures, and not their own minima or saddles. HSE06's rVV10 has our DFT code's own fitted damping. RPBE has no dispersion. Each value under energies includes the change that r²SCAN+rVV10 gave on a shifted 4×4 k-mesh. The periodic cell is neutral, with one guest, and the sheet free-standing, with no substrate, metal film or field. Energies are static, with no zero-point or thermal terms, and with collinear spin and no spin–orbit coupling.", "search": "The learned potential PET-MAD-S 1.6 proposed the structures: it dropped the atom on up to ten spots of each face (or of one, where they're alike) and put it at 16 random places in the sheet, all within 2.3 Å of the defect's middle, and relaxed 6 ways through, of which 1 had its minima relaxed in DFT. The minima and tops given here were then relaxed in r²SCAN+rVV10, with every atom free and the cell fixed, the tops by a climbing elastic band. The atom was also dropped into the widest channel in r²SCAN+rVV10 itself. The path is the lowest over all those hops, which may be joined through copies by symmetry. Hops that looked far lower than the highest weren't climbed. No path was tried on which the atom stays behind in place of one of the sheet's, so a lower route may exist. The landings and the path were chosen on the coarser k-mesh. In choosing the deepest minimum, one more within 0.15 eV of the lowest was also compared on the finer one.", "lab_check": "The barriers are unchecked, as we found no measured one for a metal's passage through a known opening. Against related measurements, mostly on supported sheets or bulk crystals, r²SCAN+rVV10 missed two of our marks. Taking a top under the free atom's energy plus 0.3 eV as passable, it gave 4 of 5 reported outcomes (3 of them inferred with DFT's help), but not the only one that was blocked, Au at bilayer silica. For K on graphene it gave a binding 46% (0.46 eV) stronger, and a height just over 7% lower, than those on graphite, against marks of 25% and 7%. It met our marks on 6 bond lengths in graphene's holes (1.2% off on average; 4 are EXAFS fits of N-doped carbon powders) and on adatoms' sites and magnetism (5 of 6 right, but not Co's site).", "known_errors": "The search can miss a lower path or minimum. A second one, with other random starts and twice the effort, moved 5 of 58 random cases' barriers by over 0.1 eV: one down by 0.4 eV (53%), and four up by 8 to 14%. Another learned potential led DFT to a barrier over 0.1 eV lower in 2 of 27 (by 4 to 5%), and to such a deeper minimum in 1 of 28 (by 7% of its binding). Cells about twice as large moved 10 barriers by 0.05 eV on average (1.5% of their mean, but 45% of the smallest), and their binding energies by up to 7%, though the cases that depend most on the k-mesh weren't among them. In 4 cases VASP, on the same structures, differed by up to 0.02 eV in the barrier (at most 8%) and up to 0.13 eV in the binding energy (29% of that one).", "definitions": "A minimum counts if the guest has pulled none of the sheet's atoms from its place and lies within 3.1 Å of the defect's axis, or else only where no other was found. A landing is the lowest such one that an atom dropped from that side relaxed into, which can lie within the sheet, or at which the proposed paths stopped at over 0.5 Å from the middle on that side, if the way from there has the same top. A barrier is the path's top over that landing, so it leaves out the energy to get away again afterwards. The binding energy is the free atom's and the empty sheet's, less that of the deepest minimum that counts, which needn't lie on the path. A height is over the sheet's middle plane, as that lies about the atom. The solid metal is rhombohedral Bi.", "empty_sheet": {"cell": "C96", "unstrained_lattice_constant_A": 2.455, "faces_are_alike": true, "widest_straight_channel_radius_to_the_nuclei_A": 1.54, "buckling_A": 0.11, "cell_moment_muB": {"r²SCAN+rVV10": 0.0, "HSE06+rVV10": 0.0, "rev-vdW-DF2": 0.0, "RPBE": 0.0}, "work_function_of_the_upper_face_eV": 4.41, "about": "The cell holds two opposed boundaries, 9.7 Å apart, and its sides were relaxed before the guest came."}, "free_atom_moment_muB": {"r²SCAN+rVV10": 3.0, "HSE06+rVV10": 3.0, "rev-vdW-DF2": 3.0, "RPBE": 3.0}, "outcome": "In r²SCAN+rVV10 the cell's moment is 3 μB at the upper landing and 1 at the top, so the barrier assumes that the spin changes freely on the way.", "energies": {"barrier_from_above_eV": {"r²SCAN+rVV10": 10.43, "HSE06+rVV10": 10.74, "rev-vdW-DF2": 9.6, "RPBE": 9.66}, "binding_energy_eV": {"r²SCAN+rVV10": 0.19, "HSE06+rVV10": 0.21, "rev-vdW-DF2": 0.2, "RPBE": -0.09}, "top_over_the_free_atom_eV": {"r²SCAN+rVV10": 10.24, "HSE06+rVV10": 10.53, "rev-vdW-DF2": 9.39, "RPBE": 9.75}, "deepest_minimum_over_the_solid_metal_eV": {"r²SCAN+rVV10": 2.35}, "top_over_the_solid_metal_eV": {"r²SCAN+rVV10": 12.79}, "deepest_minimum_over_an_adatom_on_the_perfect_sheet_eV": {"r²SCAN+rVV10": -0.02, "HSE06+rVV10": -0.01, "rev-vdW-DF2": -0.02, "RPBE": -0.02}, "top_over_an_adatom_on_the_perfect_sheet_eV": {"r²SCAN+rVV10": 10.42, "HSE06+rVV10": 10.72, "rev-vdW-DF2": 9.58, "RPBE": 9.64}}, "agreement": {"barrier_from_above": "The 4 functionals span 1.14 eV (11% of r²SCAN+rVV10's value), and agree on the sign.", "binding_energy": "The 4 functionals span 0.30 eV (158% of r²SCAN+rVV10's value), and differ in sign.", "top_over_the_free_atom": "The 4 functionals span 1.14 eV (11% of r²SCAN+rVV10's value), and agree on the sign."}, "rates": {"about": "log₁₀ of the passages a second of an atom at the upper landing, by Arrhenius's law with an assumed, and not calculated, attempt frequency of 10¹³ per second. It leaves out getting away on the far side, and the atom's leaving by easier ways.", "at_100_C": {"r²SCAN+rVV10": -127.9, "HSE06+rVV10": -132.1, "rev-vdW-DF2": -116.7, "RPBE": -117.5, "spread_in_decades": 15.4}, "at_400_C": {"r²SCAN+rVV10": -65.1, "HSE06+rVV10": -67.4, "rev-vdW-DF2": -58.9, "RPBE": -59.3, "spread_in_decades": 8.5}}, "landing_from_above": {"height_A": 3.6, "nearest_neighbours_A": {"C": [3.74, 3.76, 3.83, 3.85, 3.92]}, "guest_hirshfeld_moment_muB": 2.84, "guest_bader_charge_e": 0.03, "largest_move_of_a_sheet_atom_A": 0.15, "cell_moment_muB": {"r²SCAN+rVV10": 3.0, "HSE06+rVV10": 3.0, "rev-vdW-DF2": 3.0, "RPBE": 3.0}, "work_function_of_the_upper_face_eV": 4.46}, "top_of_the_path": {"height_A": -0.04, "nearest_neighbours_A": {"C": [2.06, 2.1, 2.14, 2.16, 2.41]}, "guest_hirshfeld_moment_muB": 0.29, "guest_bader_charge_e": 1.41, "sheet_bonds_opened": ["C–C from 1.44 to 3.05 Å", "C–C from 1.49 to 3.38 Å"], "largest_move_of_a_sheet_atom_A": 1.98, "cell_moment_muB": {"r²SCAN+rVV10": 0.98, "HSE06+rVV10": 1.0, "rev-vdW-DF2": 0.62, "RPBE": 0.66}, "work_function_of_the_upper_face_eV": 4.43, "energy_of_bending_the_sheet_alone_eV": 12.81}, "path": {"about": "From above to below, in r²SCAN+rVV10, without the finer mesh. Energies count from the landing from above, and the images' include the smearing's entropy.", "steps": [{"minimum_eV": 0.0, "height_A": 3.6, "nearest_neighbours_A": {"C": [3.74, 3.76, 3.83, 3.85, 3.92]}}, {"hop": "climbed", "top_eV": 10.43, "images_height_A": [3.6, 3.63, 3.39, 1.98, -0.04, -1.8, -3.42, -3.68, -3.6], "images_eV": [0.0, 0.02, 0.51, 4.49, 10.43, 5.65, 0.44, 0.03, 0.0], "images_cell_moment_muB": [3.0, 3.0, 3.0, 0.0, 1.0, 0.0, 3.0, 3.0, 3.0]}, {"minimum_eV": 0.0, "height_A": -3.6, "nearest_neighbours_A": {"C": [3.74, 3.76, 3.83, 3.85, 3.92]}}], "crosses_this_far_from_the_axis_A": 0.4}, "structures": {"about": "Cartesian positions in Å, from r²SCAN+rVV10, of the guest and of 24 of the sheet's atoms about its way.", "cell": [[13.051, 0.0, 0.0], [0.0, 19.346, 0.0], [0.0, 0.0, 14.0]], "empty": ["C -3.27 2.38 0.04", "C -2.78 1.10 0.05", "C -1.43 0.72 0.05", "C 0.95 1.38 0.04", "C -0.44 1.71 0.04", "C 1.84 2.52 0.03", "C -0.92 3.08 0.02", "C 3.74 -1.10 0.05", "C 3.26 2.38 0.04", "C 3.26 -2.38 0.04", "C -2.31 -3.41 0.02", "C 2.89 0.00 0.06", "C 1.50 0.00 0.05", "C 3.74 1.10 0.05", "C 1.84 -2.52 0.03", "C -0.44 -1.71 0.04", "C 0.95 -1.38 0.04", "C -0.92 -3.08 0.02", "C 0.00 -4.16 0.01", "C 1.38 -3.87 0.01", "C -1.43 -0.72 0.05", "C -3.64 0.00 0.06", "C -2.78 -1.10 0.05", "C -3.27 -2.38 0.04"], "landing_from_above": ["Bi -2.15 -0.03 3.52", "C -3.27 2.38 -0.06", "C -2.78 1.10 -0.09", "C -1.43 0.72 -0.09", "C 0.95 1.39 -0.04", "C -0.44 1.71 -0.06", "C 1.84 2.52 -0.03", "C -0.92 3.08 -0.03", "C 3.74 -1.10 -0.04", "C 3.26 2.38 -0.03", "C 3.26 -2.37 -0.03", "C -2.31 -3.41 -0.03", "C 2.89 0.00 -0.05", "C 1.50 0.00 -0.05", "C 3.74 1.10 -0.04", "C 1.84 -2.52 -0.03", "C -0.44 -1.71 -0.06", "C 0.95 -1.38 -0.04", "C -0.92 -3.08 -0.03", "C 0.00 -4.16 -0.01", "C 1.38 -3.87 -0.01", "C -1.43 -0.72 -0.09", "C -3.64 0.00 -0.10", "C -2.78 -1.10 -0.10", "C -3.27 -2.38 -0.06"], "top_of_the_path": ["Bi -0.01 -0.43 0.40", "C -3.20 2.34 -0.39", "C -2.66 1.05 -0.15", "C -1.32 0.91 -0.54", "C 1.05 1.62 -1.00", "C -0.41 1.89 -0.94", "C 1.96 2.68 -1.02", "C -0.89 3.21 -0.91", "C 3.60 -1.05 0.32", "C 3.35 2.41 -0.79", "C 3.15 -2.33 0.77", "C -2.43 -3.55 1.13", "C 2.88 0.08 -0.26", "C 1.59 0.39 -0.61", "C 3.80 1.12 -0.49", "C 1.78 -2.70 1.25", "C -0.61 -2.18 1.95", "C 0.82 -1.85 1.81", "C -1.06 -3.43 1.51", "C -0.06 -4.38 1.15", "C 1.34 -4.05 1.09", "C -1.53 -1.06 1.78", "C -3.46 -0.01 0.46", "C -2.77 -1.13 1.13", "C -3.33 -2.42 1.01"]}, "run_times": ["relaxation with r²SCAN+rVV10 in our DFT code (2 atoms): 4 s on 8 vCPUs (AMD EPYC).", "starting structures, relaxed by the learned potential PET-MAD-S 1.6 (96 atoms): 95 s on 4 vCPUs (AMD EPYC).", "relaxation with r²SCAN+rVV10 in our DFT code (96 atoms): 37 s on 16 vCPUs (AMD EPYC).", "r²SCAN+rVV10 relaxations in our DFT code, with searches for lower electronic states, 7 runs (96 to 97 atoms): 43 to 668 s each on 16 vCPUs (AMD EPYC, Intel Xeon).", "a search for resting places and paths, by the learned potential PET-MAD-S 1.6 (97 atoms): 1,745 s on 8 vCPUs (AMD EPYC).", "r²SCAN+rVV10 climbing elastic band in our DFT code, with a search for lower electronic states at its top (97 atoms): 2,882 s on 16 vCPUs (AMD EPYC).", "single points in our DFT code, with searches for lower electronic states, by r²SCAN+rVV10, rev-vdW-DF2, RPBE, 5 runs (1 to 97 atoms): 38 to 665 s each on 16 vCPUs (AMD EPYC, AMD EPYC 9755).", "HSE06+rVV10 single point in our DFT code, started from r²SCAN+rVV10's, with searches for lower electronic states, 4 runs (1 to 97 atoms): 12 to 34 s each on one H200.", "single points in our DFT code, with searches for lower electronic states, by r²SCAN+rVV10 (96 atoms): 314 s on 16 vCPUs (AMD EPYC).", "r²SCAN+rVV10 relaxation of the solid metal in our DFT code (2 atoms): 11 s on 8 vCPUs (AMD EPYC)."]}